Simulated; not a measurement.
{"formula": "FrHoCdSe3", "space_group": "Cmcm", "property": "refractive index and optical absorption", "method": {"name": "r²SCAN+rVV10 by independent particles, moved to HSE06's gap, without excitons, local fields, phonons or spin–orbit coupling", "program": "our DFT code", "known_error": "We have no test with 4f electrons held in the core, and in our tests on 54 other crystals with direct gaps over 1.2 eV, it missed the refractive index measured below the gap by 3% on average."}, "notes": ["The 4f electrons of Ho are held in the core, so every transition from or to them is missing, and the real crystal can absorb light below these onsets.", "The onsets share the error of HSE06's gap. In our tests on six semiconductors with 4f electrons in the core, HSE06's gap was narrower than the measured one, mostly an edge of absorption, by 0.35 eV on average and by up to 0.6.", "The remaining notes are on the crystal's structure and ground state.", "Nearly all the compounds of Fr from which the hull is built are copies of like elements' compounds, so a missing competing phase is likelier than usual.", "Ho is calculated as trivalent, with its 4f electrons held in the core, so their moment and levels are left out. Its PAW file is pslibrary's, regenerated with an added f projector that was set by agreement with VASP.", "The gap in r²SCAN+rVV10 is usually too narrow, but the 4f levels that are left out, above all Pr's and Tb's, can really lie inside a wide gap, and make the real one narrower still.", "With spin–orbit coupling a gap in r²SCAN+rVV10 is usually too narrow, so it needn't be nearer the real one than the gap without.", "The ground state's values with spin–orbit coupling are our DFT code's without it, plus the changes that VASP finds in r²SCAN, since our DFT code can't add it with our PAW files that hold 4f electrons in the core."], "caution": "Some of these results are doubtful; see the notes after them.", "structure": {"cell": {"a": 4.229, "b": 16.156, "c": 11.046}, "sites": [["Fr", "4c", 0, 0.2573, 0.25], ["Ho", "4a", 0, 0, 0], ["Cd", "4c", 0, 0.5434, 0.25], ["Se", "4c", 0, 0.9429, 0.25], ["Se", "8f", 0, 0.3822, 0.5423]], "relaxed_in": "r²SCAN+rVV10", "starting_structure": "a guess, made by putting other elements into another crystal's structure, with its cell estimated from like compounds, by learned potentials and a fit to DFT's volumes"}, "values": {"refractive_index_at_long_wavelengths": 2.33, "electronic_permittivity": 5.42, "refractive_index_at_589_nm": 2.47, "refractive_index_at_589_nm_by_polarisation": {"along a": 2.5, "along b": 2.38, "along c": 2.54}, "birefringence_at_long_wavelengths": 0.121, "birefringence_at_589_nm": 0.157, "abbe_number": 12, "onset_of_direct_absorption_at_1_per_μm_eV": 3.08, "onset_above_band_gap_eV": 0.11, "onset_of_direct_absorption_at_10_per_μm_eV": 3.62, "direct_absorption_at_589_nm_per_μm": 0, "efficiency_of_an_ideal_solar_cell_0.5_μm_thick_by_direct_absorption_percent": 3.9}, "ground_state": {"method": "r²SCAN+rVV10", "program": "our DFT code", "energy_above_hull_meV_per_atom": 0, "magnetic_order_without_4f_moments": "none"}, "notes_on_the_results": {"notes": ["Every transition is moved up by 0.43 eV, which makes the least direct gap 2.97 eV, as in HSE06. That is also its band gap.", "The transition across r²SCAN+rVV10's least direct gap, at Γ, is allowed: its Kane energy 2|p|²/m is 1.89 eV, as a mean over polarisations (5.7 along a, 0.00 along b and 0.00 along c). Another strong transition lies only 0.10 eV higher, and isn't counted.", "Some polarisation reaches 1 per μm at 3.02 eV, and at 3.12 eV all of them do, a spread of 0.10 eV. By axis, it is first reached at 3.02 eV along a, 3.12 eV along b and 3.06 eV along c.", "Up to 10 eV, the mean ε₂, smoothed by 0.1 eV, has peaks of 8.9 at 4.6 eV and 8.2 at 5.2 eV.", "Sunlight (AM1.5G) offers 2.0 mA/cm² above the band gap of 2.97 eV, of which a film 500 nm thick on a mirror, with no reflection at its front, absorbs 1.6. With only the radiative loss of a perfect absorber with that gap, a film's efficiency would be 3.9%.", "Spin–orbit coupling, which is left out, narrows the least direct gap by an estimated 0.13 eV, and may move the onsets by as much.", "The remaining notes are on the crystal's structure and ground state.", "The ground state's band edges weren't searched for again with spin–orbit coupling, so its gap with that may be too wide."]}, "run_times": {"this_property": ["Our DFT code, HSE06 single point with band energies (12 atoms, 24 k-points, bands at 3 k-points): 3.3 min on 32 vCPUs (Intel Xeon).", "Our DFT code, r²SCAN+rVV10 single point with independent-particle optics, 2 runs (12 atoms, 81 k-points): 79 s (1 k-point for the optics, 38 empty bands) and 19 min (76 empty bands, k·p interpolation between the k-points) on 4 vCPUs (Intel Xeon).", "Together these used 3.1 vCPU-hours."]}}